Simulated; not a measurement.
{"formula": "CeRh2B2C", "space_group": "I4/mmm", "property": "Bader charges", "method": {"name": "r²SCAN, with Bader's analysis of the density", "program": "our DFT code", "known_error": "In our tests on over 100 crystals, our DFT code's and VASP's mean charges of an element differed by 0.01 e in the median, and by about 0.3 e at most, in perchlorates, where our DFT code's match a calculation with all the electrons."}, "notes": ["A Bader charge is not an oxidation state: in a salt it's usually smaller, and in an alloy it also counts how the atoms share the space.", "Our own script averages the atoms' charges, and gives any maximum of the density on a bond between two like atoms of a non-metal or metalloid to those atoms.", "Electrons between the atoms, as in an electride, count as an atom's unless the density has a maximum there.", "The remaining notes are on the crystal's structure and ground state.", "r²SCAN leaves the 4f electron of trivalent Ce at the Fermi level, which can make an insulator a metal. A partly filled 4f shell has several states in r²SCAN, and a calculation can end in one that is up to 0.1 eV per atom above the lowest.", "r²SCAN can give a metal moments that are too large, or that the real one lacks, and can choose the wrong order."], "structure": {"cell": {"a": 3.843, "c": 10.17}, "sites": [["Ce", "2a", 0, 0, 0], ["Rh", "4d", 0, 0.5, 0.25], ["B", "4e", 0, 0, 0.3522], ["C", "2b", 0, 0, 0.5]], "relaxed_in": "r²SCAN", "starting_structure": "a measured one from the Crystallography Open Database"}, "values": {"mean_charges_e": {"Ce": 1.75, "Rh": -0.46, "B": 0.74, "C": -2.3}, "mean_basin_volumes_Å3": {"Ce": 17.9, "Rh": 16.0, "B": 5.5, "C": 14.2}}, "ground_state": {"method": "r²SCAN", "program": "our DFT code", "energy_above_hull_meV_per_atom": 0, "magnetic_order": "antiferromagnetic"}, "run_times": {"this_property": ["Our DFT code, r²SCAN single point with Bader charges (12 atoms, 600 k-points, spin-polarised): 60 s on 16 vCPUs (AMD EPYC)."]}}